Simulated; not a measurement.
{"formula": "MgTi2Mo", "space_group": "P4/mmm", "property": "optical response and colour of a metal", "method": {"name": "r²SCAN", "program": "dft", "known_error": "In our tests on 21 metals, its reflectance near 633 nm missed the measured one by 4 percentage points in the median, but by 19 to 28 in copper, TiN and AuAl₂, and in an earlier test by 38 in VN."}, "notes": ["The spectrum is that of independent particles, without local fields or spin–orbit coupling. The free electrons' damping isn't calculated, but taken as 0.1 eV. The transitions between bands are smeared by 0.1 eV, and their lifetimes, which would smooth peaks and dips, are left out.", "A reflectance is a flat surface's at normal incidence, and the colour is that of its mirror reflection in daylight. They and ε are means over polarisations. The film is free-standing and has that mean ε, and the sunlight is AM1.5G. The sphere is far smaller than the wavelength, and a value for a range is a mean over photon energy. The dip is the lowest clear local minimum from 390 to 750 nm, and its place is only rough.", "The lowest plasmon is taken as the first energy at which ε₁ rises through zero with an ε₂ under 2, or under 5 if that zero is sharp. The strongest peak of energy loss can lie far higher. Over 8 eV ε₁ often grazes zero, so the plasmon can be many eV wide, and another zero could have counted. Its energy hasn't been tested against measurement."], "values": {"unscreened_plasma_energy_of_free_electrons_eV": 3.49, "least_unscreened_plasma_energy_over_polarisations_eV": 3.18, "polarisation_of_plasmon_and_onset": "across c", "lowest_plasmon_eV": 14.66, "interband_onset_eV": null, "reflectance_percent": {"450 nm": 50, "550 nm": 55, "633 nm": 54, "650 nm": 54}, "permittivity_at_633_nm": {"ε1": 2.6, "ε2": 22}, "dip_in_reflectance": {"wavelength_nm": 470, "reflectance_percent": 49}, "interband_ε2": {"0.5 eV": 67, "0.75 eV": 21, "1 eV": 27, "1.25 eV": 40, "1.5 eV": 32, "2 eV": 22, "3 eV": 23, "5 eV": 7.9}, "colour_CIELAB": {"L*": 78, "a*": -1, "b*": 2, "C*": 3}, "sunlight_absorbed_by_an_opaque_piece_percent": 43, "daylight_through_a_10_nm_film_percent": 20, "width_of_hyperbolic_range_eV": 0.0, "absorption_of_a_small_sphere_in_water_um2_per_um3": {"400 to 700 nm": 11, "700 to 1350 nm": 4.1}, "mean_interband_ε2_from_800_to_2500_nm": 33}, "structure": {"cell": {"a": 3.244, "c": 6.74}, "sites": [["Mg", "1a", 0, 0, 0], ["Ti", "2h", 0.5, 0.5, 0.2911], ["Mo", "1b", 0, 0, 0.5]], "relaxed_in": "r²SCAN", "starting_structure": "a calculated one from the Alexandria database"}, "ground_state": {"method": "r²SCAN", "program": "dft", "energy_above_hull_meV_per_atom": 49, "magnetic_order": "none"}, "notes_on_the_results": {"notes": ["The free electrons' plasma energy is 3.49 eV (3.6 across c and 3.2 along c). The plasmon is given for light polarised across c, where the crystal conducts best. That polarisation's ε₁ first rises through zero at 0.75 eV, but with an ε₂ of 23 that is too damped to count as a plasmon. The lowest zero that is sharp, or has little loss, is the plasmon at 14.66 eV.", "Up to 8 eV, the mean ε₂ of the transitions between bands has a local peak of 40 at 1.2 eV. For light polarised across c, the ε₂ of the transitions between bands is already over 1 at 0.3 eV, the lowest energy that is looked at, so no onset is given. A clear window, in which it stays under 1 just above the plasmon, is looked for only where the plasmon lies under 5 eV.", "At 633 nm, depending on the polarisation, it reflects 57% across c and 48% along c, a contrast of 9 points.", "The absorption of a small sphere of it in water has no strong, clear peak between 0.5 and 5 eV, but rises to 61 μm² per μm³ by 5 eV. The sphere's plasmon needs ε₁ near −3.5 and a small ε₂.", "From 2.92 eV to 3.36 eV, ε₁ is negative for one polarisation and positive for another, and that is the widest of several such stretches. But to count as hyperbolic it has to be larger in size than ε₂ in both, and no such range is 0.05 eV wide. Within that stretch it comes nearest at 3.04 eV, where ε is −3.3 + 21i across c and 4.2 + 26i along c."]}, "run_times": {"this_property": ["r²SCAN single point with independent-particle optics (4 atoms, 800 k-points, 400-point k-mesh for the optics, 62 bands, k·p interpolation between the k-points): 29 s on 4 vCPUs (AMD EPYC)."]}}